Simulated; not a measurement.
{"formula": "BaLaZnNbO6", "space_group": "P1", "property": "band gap under pressure", "method": {"name": "r²SCAN, from cells of slightly less and more volume with the shape and atoms relaxed, at 0 K", "program": "dft", "known_error": "In our tests of r²SCAN on nine mostly stiff crystals without moments, the gap's dE/d ln V was on average 1.0 eV from the measured one and its dE/dP 7 meV per GPa, though a soft crystal's error per GPa can be many times that."}, "notes": ["The remaining notes are on the crystal's structure and ground state.", "In a wide-gap oxide of Ti, V, Nb, Ta, Mo or W, the gap in r²SCAN is typically 0 to 15% below the measured edge of absorption, by our tests."], "caution": "Some of these results are doubtful; see the notes after them.", "structure": {"cell": {"a": 5.718, "b": 5.698, "c": 5.699, "alpha": 90.37, "beta": 119.58, "gamma": 119.59}, "sites": [["Ba", "1a", 0, 0, 0], ["La", "1a", 0.0017, 0.5115, 0.4882], ["Zn", "1a", 0.501, 0.252, 0.7488], ["Nb", "1a", 0.5011, 0.7489, 0.2511], ["O", "1a", 0.0156, 0.5226, 0.0445], ["O", "1a", 0.464, 0.537, 0.5268], ["O", "1a", 0.4663, 0.9262, 0.951], ["O", "1a", 0.5001, 0.4632, 0.0548], ["O", "1a", 0.5777, 0.079, 0.4828], ["O", "1a", 0.9879, 0.955, 0.4862]], "relaxed_in": "r²SCAN", "starting_structure": "a calculated one from the Alexandria database"}, "values": {"gap_slope_with_pressure_meV_per_GPa": -5.2, "gap_slope_with_log_volume_eV": 0.75, "least_direct_gap_slope_with_log_volume_eV": 0.37, "hydrostatic_bulk_modulus_GPa": 144}, "ground_state": {"method": "r²SCAN", "program": "dft", "energy_above_hull_meV_per_atom": 42, "band_gap_eV": 3.64, "magnetic_order": "none"}, "notes_on_the_results": {"notes": ["With 2% less and more volume (steps of 0.02 in ln V), and the shape and atoms relaxed, the pressure changes by +3.04 and −2.73 GPa, which is a bulk modulus of 144 GPa. Each 1% of volume changes a by 0.25%, b by 0.41% and c by 0.42%, and the angles too.", "The r²SCAN gap changes by −16 meV when squeezed and by +14 meV when stretched, so dE/d ln V is 0.75 eV and dE/dP is −5.2 meV per GPa.", "The least direct gap changes by −7 meV when squeezed and by +8 meV when stretched, so its dE/d ln V is 0.37 eV and its dE/dP is −2.6 meV per GPa.", "A slope of under 1 eV in the volume is within the method's error, so even its sign is unsure."]}, "run_times": {"this_property": ["r²SCAN relaxation in a fixed cell, 9 runs (10 atoms, 7×7×7 k-mesh): from 17 s (1 step) to 36 s (5 steps) on 16 vCPUs (AMD EPYC), summing to 4.6 min.", "r²SCAN single point with band energies, 3 runs (10 atoms, 4×4×4 k-mesh, bands at 122 k-points): 23 to 24 s each on 4 vCPUs (AMD EPYC), summing to 70 s.", "Together these used 79 vCPU-minutes."]}}